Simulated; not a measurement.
{"formula": "HfTiMnRu", "space_group": "F-43m", "property": "Mössbauer parameters", "of": {"nucleus": "99Ru"}, "method": {"name": "r²SCAN", "program": "dft", "known_error": "In our tests its isomer shifts missed 11 measured ones by 0.06 mm/s on average, of a range of 1.9."}, "notes": ["The parameters are for atoms at rest. Velocities are for the γ ray of 89.4 keV.", "The hyperfine field rests on the calculated magnetic order, leaves out its orbital and dipolar parts, which can be as large, and isn't given as a value. In our tests on two oxides, with parallel spins, it was 0.9 and 2.9 times the measured one.", "The isomer shift is against Ru metal, from the density at the nucleus by a straight line that is fitted to the measured shifts of 11 sites. Four of those are complex ions, which we calculated in salts of our own choice.", "The values leave out spin–orbit coupling.", "The remaining notes are on the crystal's structure and ground state.", "r²SCAN can give a metal moments that are too large, or that the real one lacks, and can choose the wrong order."], "structure": {"cell": {"a": 6.25}, "sites": [["Hf", "4a", 0, 0, 0], ["Ti", "4b", 0.5, 0.5, 0.5], ["Mn", "4c", 0.25, 0.25, 0.25], ["Ru", "4d", 0.75, 0.75, 0.75]], "relaxed_in": "r²SCAN", "starting_structure": "a calculated one from the Alexandria database"}, "values": {"sites": {"Ru": {"isomer_shift_mm_per_s": 0.09, "quadrupole_coupling_mm_per_s": 0, "contact_hyperfine_field_T": null}}}, "ground_state": {"method": "r²SCAN", "program": "dft", "energy_above_hull_meV_per_atom": 110, "magnetic_order": "ferrimagnetic"}, "notes_on_the_results": {"notes": ["At Ru the calculation gives a contact hyperfine field of −18.4 T, counted as positive along the crystal's net spin moment.", "By Löwdin's projections, Ru's d orbitals hold 7.42 electrons. These counts move charge from anions to cations, so they compare only between sites with like neighbours, and to about 0.03 electron."]}, "run_times": {"this_property": ["r²SCAN single point with electric field gradients (4 atoms, 25×25×25 k-mesh, spin-polarised): 45 s on 16 vCPUs (AMD EPYC).", "r²SCAN single point with electric field gradients (4 atoms, 19×19×19 k-mesh, spin-polarised): 2.8 min on 4 vCPUs (Intel Xeon).", "r²SCAN single point (4 atoms, 15×15×15 k-mesh, spin-polarised): 82 s on 4 vCPUs (Intel Xeon).", "Together these used 29 vCPU-minutes."]}}